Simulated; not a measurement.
{"formula": "Tl3Cd2VF9", "space_group": "P-3m1", "property": "magnetic ground state among collinear orders", "method": {"name": "r²SCAN+U (U = 1 eV on V)", "program": "dft", "known_error": "On oxides and halides with a U in our tests, it told rightly whether a magnet has a net moment or is an antiferromagnet in 158 of 184, missed measured ordered moments by 0.3 μB on average, and gave an order to 10 of 11 that really have none. Its competing phases and elements may have used any of our builds. Put on one zero, their energies agreed within 0.13 meV per atom in nine of ten, but about one magnetic run in fifty ended in another state."}, "notes": ["The moments are spins alone, and a site's is that within a sphere whose radius is about 0.4 of its atom's shortest bond.", "The values with spin–orbit coupling rest on a further run, with no atom moved and the spins started along c. All the others leave it out.", "The ground state's two gaps alone don't show whether spin–orbit coupling has inverted the bands.", "In our tests on five chlorides and bromides, the gap in r²SCAN with a U was up to 1.5 eV too narrow. We have tested no fluoride, whose gap may be several eV too narrow.", "With spin–orbit coupling a gap in r²SCAN+U is usually too narrow, unless the bands are inverted, so it needn't be nearer the real one than the gap without."], "caution": "Some of these results are doubtful; see the notes after them.", "values": {"magnetic_order": "ferromagnetic", "kind_of_order_is_decided_in_this_method": false, "net_moment_μB_per_formula_unit": 3.0, "magnetisation_T": 0.14, "site_moments_μB": {"V": 2.27}, "with_spin_orbit": {"sizes_of_spin_moments_μB": {"V": 2.27}, "net_spin_moment_μB_per_formula_unit": 3.0}, "without_it_on_the_same_k_points": {"sizes_of_spin_moments_μB": {"V": 2.27}, "net_spin_moment_μB_per_formula_unit": 3.0}, "list_of_orders": [{"order": "parallel spins", "energy_meV_per_magnetic_atom": 0}, {"order": "spins opposed in none of the V–V pairs at 6.13 Å and all at 7.50 Å", "energy_meV_per_magnetic_atom": 0.1}, {"order": "spins opposed in 2/3 of the V–V pairs at 6.13 Å and none at 7.50 Å", "energy_meV_per_magnetic_atom": 0.1}, {"order": "spins opposed in 2/3 of the V–V pairs at 6.13 Å and all at 7.50 Å", "energy_meV_per_magnetic_atom": 0.1}]}, "structure": {"cell": {"a": 6.128, "c": 7.504}, "sites": [["Tl", "1a", 0, 0, 0], ["Tl", "2d", "1/3", "2/3", 0.3334], ["Cd", "2d", "1/3", "2/3", 0.8245], ["V", "1b", 0, 0, 0.5], ["F", "3e", 0.5, 0, 0], ["F", "6i", 0.1611, 0.8389, 0.6584]], "relaxed_in": "r²SCAN+U (U = 1 eV on V)", "starting_structure": "a calculated one from the Alexandria database"}, "ground_state": {"method": "r²SCAN+U", "program": "dft", "energy_above_hull_meV_per_atom": 23}, "notes_on_the_results": {"notes": ["By their coarse meshes of k-points, the list's energies can be several meV off.", "The lowest orders that were compared lie within 1 meV per magnetic atom of each other, so in this method the crystal would order only below about 10 K, if at all, unless other pairs of spins couple more strongly.", "The magnetic order is undecided, since the lowest states are too close to rank with confidence. One of them has opposed spins and no net moment, and the values are for another.", "This is the lowest state found from five collinear starts. The list's distances and energies, per V, are from rougher runs with fewer k-points, on the structure relaxed from parallel spins. With the full k-points, and relaxed only where that promised a gain, the best other state lies 0.1 meV per V higher. The list leaves out the state without moments, which lies at +3200."]}}